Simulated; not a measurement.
{"formula": "Pt2Sn3", "space_group": "P6_3/mmc", "property": "pair of antisites", "of": {"defect": "Pt and Sn on each other's sites", "charge": 0}, "method": {"name": "r²SCAN supercell, relaxed in a fixed cell", "program": "dft", "known_error": "It wasn't checked against measurement; in seven tests a larger cell changed it by up to 0.34 eV, and may change it by more where the two atoms aren't neighbours or leave their sites."}, "notes": ["Two nearby atoms of unlike elements, from among Pt and Sn, were exchanged in a supercell of 70 atoms that repeats every 11.6 Å, and all atoms were relaxed in the fixed cell.", "An element's sites are numbered in the order in which the structure lists them.", "The values leave out spin–orbit coupling."], "values": {"energy_to_exchange_two_nearby_atoms_eV": 2.12}, "structure": {"cell": {"a": 4.368, "c": 13.068}, "sites": [["Pt", "4f", "1/3", "2/3", 0.1428], ["Sn", "2b", 0, 0, 0.25], ["Sn", "4f", "1/3", "2/3", 0.5714]], "relaxed_in": "r²SCAN", "starting_structure": "a measured one from the Crystallography Open Database"}, "ground_state": {"method": "r²SCAN", "program": "dft", "energy_above_hull_meV_per_atom": 0, "magnetic_order": "none"}, "notes_on_the_results": {"notes": ["The cheapest pair is Pt–Sn2 (2.69 Å), whose exchange takes 2.12 eV.", "The mean distance to the atoms that were nearest to each site goes from 2.79 to 2.94 Å with Sn on Pt's site and from 2.72 to 2.77 Å with Pt on Sn2's site. The distances that shorten by 0.4 Å or more, to under 3.6 Å, are 2 Pt–Sn from 3.14 to 2.72 Å.", "A learned potential (PET-OMat) gave DFT its first guesses, and found no other low minimum by pushing the atoms around this pair, leaving aside any in which it goes back. Also relaxed: Pt–Sn1 (2.88 Å), 0.46 eV higher; Pt–Sn2 (2.80 Å), 0.58 eV higher."]}, "run_times": {"this_property": ["The learned potential PET-OMat, relaxations of a supercell with an antisite pair (70 atoms, 3 defect positions): 33 s on 16 vCPUs (Intel Xeon).", "r²SCAN relaxation in a fixed cell, 4 runs (70 atoms, 18 k-points): from 8.0 min (6 steps) to 26 min (4 steps) on 16 vCPUs, summing to 67 min.", "r²SCAN single point, 6 runs (70 atoms, 18 k-points, spin-polarised): 5.4 to 13 min each on 16 vCPUs, summing to 61 min.", "r²SCAN single point, 2 runs (10 atoms): 6 s (126 k-points) and 18 s (875 k-points) on 4 vCPUs (AMD EPYC).", "r²SCAN single point (70 atoms, 5×5×5 k-mesh): 24 min on 32 vCPUs (AMD EPYC).", "Together these used 47 vCPU-hours.", "Its runs, timed or not, include those on the perfect crystal."]}}